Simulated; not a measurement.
{"formula": "CsNaBe2F6", "space_group": "C2/c", "property": "refractive index and optical absorption", "method": {"name": "r²SCAN by independent particles, moved to HSE06's gap, without excitons, local fields, phonons or spin–orbit coupling", "program": "dft", "known_error": "In our tests on 54 crystals with direct gaps over 1.2 eV, it missed the refractive index measured below the gap by 3% on average, while Abbe numbers were about a quarter too high, and absorption near the edge was often only half the measured."}, "notes": ["The onsets rest on HSE06's gap, which is too narrow in such halides, and leave out excitons, which lower a real edge and so take back part of that error. In our tests on five, that gap lay from 1.5 eV under the measured edge of absorption to 0.3 above it.", "The remaining notes are on the crystal's structure and ground state.", "The gap of a halide in r²SCAN is typically 25 to 35% too narrow, by our tests."], "values": {"refractive_index_at_long_wavelengths": 1.4, "electronic_permittivity": 1.96, "refractive_index_at_589_nm": 1.4, "birefringence_at_long_wavelengths": 0.004, "birefringence_at_589_nm": 0.004, "abbe_number": 110, "onset_of_direct_absorption_at_1_per_μm_eV": 9.34, "onset_above_band_gap_eV": 0.26, "onset_of_direct_absorption_at_10_per_μm_eV": 10.42, "direct_absorption_at_589_nm_per_μm": 0, "efficiency_of_an_ideal_solar_cell_0.5_μm_thick_by_direct_absorption_percent": 0.0}, "structure": {"cell": {"a": 10.218, "b": 10.611, "c": 5.25, "beta": 99.01}, "sites": [["Cs", "4e", 0, 0.1934, 0.25], ["Na", "4e", 0, 0.6, 0.25], ["Be", "8f", 0.2252, 0.0764, 0.8121], ["F", "8f", 0.1245, 0.4323, 0.1387], ["F", "8f", 0.1593, 0.2039, 0.7759], ["F", "8f", 0.1747, 0.004, 0.0502]], "relaxed_in": "r²SCAN", "starting_structure": "a calculated one from the Alexandria database"}, "ground_state": {"method": "r²SCAN", "program": "dft", "energy_above_hull_meV_per_atom": 35, "magnetic_order": "none"}, "notes_on_the_results": {"notes": ["Every transition is moved up by 1.33 eV, which makes the least direct gap 9.08 eV, as in HSE06. That is also its band gap.", "The transition across r²SCAN's least direct gap, at Γ, is weak: its Kane energy 2|p|²/m is 0.94 eV, as a mean over polarisations. The first transition at that point whose mean Kane energy is 1 eV or more lies 0.70 eV higher.", "Some polarisation reaches 1 per μm at 9.11 eV, and at 9.68 eV all of them do, a spread of 0.57 eV. The first polarisation lies at 26° from c and the last along b, 90° apart."]}, "run_times": {"this_property": ["HSE06 single point with band energies (20 atoms, 24 k-points, bands at 3 k-points): 8 s on 16 vCPUs (AMD EPYC).", "r²SCAN single point with independent-particle optics (20 atoms, 75 k-points, 137 bands, k·p interpolation between the k-points): 80 s on 4 vCPUs (Intel Xeon).", "r²SCAN single point with independent-particle optics (20 atoms, 75 k-points, 1 k-point for the optics, 49 empty bands): 19 s on 4 vCPUs (Intel Xeon).", "Together these used 8.7 vCPU-minutes."]}}